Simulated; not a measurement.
{"material": "amorphous SiO₂/largely crystalline HfO₂ with an oxide layer of 50% Eu and 50% La", "family": "dipole layers between amorphous silica and largely crystalline hafnia", "design": {"dopant": "La", "codopant": "Eu", "share": 50}, "added_cations_1e14_per_cm2": {"Eu": 3.63, "La": 3.63}, "method": "Learned potentials made this structure. NEP89 quenched the two films, and PET-MAD relaxed them, and then, with every mass set to 25 u, melted the middle of the stack at 5000 K, held it at 3200 K for 4.5 ps, cooled it to 1400 K in 9 ps and then to 100 K, and relaxed it. r²SCAN in VASP at 420 eV (PAW, Γ point, dipole correction) then relaxed it for up to 12 steps, towards 0.12 eV/Å. Atoms tagged 0 stayed where the potentials put them, and those tagged 2 moved as one body. A threshold shift is the vacuum step of a blank, which is the same stack with a layer of HfO₂, less this stack's. The learned potential is poor for open 4f shells, so it melted Y in place of Eu, and only the DFT relaxation tells the two apart. There Eu is trivalent, with its 4f electrons held in the core, so their levels are left out of the gap. Our DFT code has no PAW file of Eu, Gd or Yb with 4f in the core, so VASP calculated these cells. The undoped ones are our DFT code's.", "check_against_measurements": "This method missed its check: for six elements, differences between mean shifts were 0.32 V off, where 0.25 was allowed and predicting no change gives 0.44. That supports a large change's direction, and not its size. The other quantities are unchecked. No measured shift was compared for Eu.", "limits": "There is no silicon channel, gate metal or fixed charge, and the layer was put at the interface by hand. The potentials have no explicit long-range electrostatics. PET-MAD's energies favour large dipoles more than r²SCAN's do, so it probably exaggerates differences between layers. The slab's free faces can set its gap. The melt's height is fixed by an assumed volume for each oxide, which the added thickness mostly repeats.", "note": "This is one small glass. Its step scatters from glass to glass by 0.6 to 1.2 V, depending on the layer, so only the mean of many is a prediction. A state's shares are of its weight inside VASP's PAW spheres, and another division would give other shares.", "zero_of_the_shifts": "The blank only adds HfO₂ to HfO₂, which should shift nothing, yet its vacuum step lies 0.26 ± 0.05 V from that of the stack with no layer, for an unknown cause. So the zero of these shifts is unsure by about that much, and those from the blank were mostly more negative than the measured ones.", "threshold_shift_of_all_cells_V": {"mean": -0.536, "standard_error": 0.068, "cells": 127, "mean_from_the_stack_with_no_layer": -0.275}, "r2SCAN": {"vacuum_step_hafnia_less_silica_eV": -2.129, "slab_gap_eV": 4.024, "highest_filled_state_shares": {"O": 0.91, "Si": 0.0, "Hf": 0.02, "Eu": 0.04, "La": 0.02}, "lowest_empty_state_shares": {"O": 0.15, "Si": 0.0, "Hf": 0.85, "Eu": 0.0, "La": 0.0}, "threshold_shift_V": 1.113, "largest_force_left_eV_per_angstrom": 0.094, "dopants": {"Eu": {"effective_coordination_number": 5.87, "oxygen_bond_angstrom": 2.334, "share_of_its_oxygens_on_Si": 0.36, "share_of_its_oxygens_on_Hf": 0.59}, "La": {"effective_coordination_number": 4.77, "oxygen_bond_angstrom": 2.405, "share_of_its_oxygens_on_Si": 0.53, "share_of_its_oxygens_on_Hf": 0.42}}, "Si_O_Si_bridges": 42, "oxygens_on_one_Si": 13, "O_O_bonds": 0}, "structure_from_the_learned_potentials": {"cell_angstrom": [10.5, 10.5, 30.0], "elements": "O Si O O O Si Si Si Si O O Si O O O O Si O O O O O O Si O Si O O O O O Si O O O O Si O O Si O O Si O Si Si O O O Si Si Si Si O Si Si O Si O O O Si Si O O O O O O O O O O Hf O O O Hf Hf Hf O O O Hf O O O O Hf Hf Hf Hf O Hf Hf O O O O O Hf Hf O O O Hf Hf Hf O O O O O O O Hf O O O O O O O Hf O O Hf Hf Hf O O Hf O O O O Hf O O O O O O Hf O O Eu O O La O O O O Eu O O La Eu Eu La La O O", "tags": "10011101111111000001100011010111011110101011100001010001110100000111000122221112212121111111212211222121222122221112111221121212211122112211221211111111111111111111", "positions_angstrom": [[4.654, 8.955, 12.712], [4.524, 10.298, 6.123], [1.972, 4.996, 6.669], [3.204, 0.187, 9.876], [0.815, 2.764, 13.512], [3.615, 1.313, 10.967], [3.104, 3.962, 7.239], [1.093, 2.681, 11.889], [5.594, 9.729, 11.556], [0.628, 8.02, 10.916], [10.323, 2.179, 11.015], [4.69, 9.626, 14.306], [1.757, 3.924, 11.075], [7.655, 2.573, 10.16], [4.598, 0.019, 7.761], [3.506, 0.895, 5.46], [0.924, 6.164, 7.134], [7.426, 4.479, 6.516], [9.435, 8.549, 8.833], [6.634, 3.832, 13.386], [7.096, 9.539, 11.936], [1.912, 10.171, 7.064], [0.801, 6.593, 8.703], [9.848, 1.529, 6.467], [2.047, 8.322, 16.921], [8.38, 5.89, 11.846], [3.828, 8.836, 5.899], [9.413, 7.052, 12.824], [4.62, 3.964, 6.572], [3.661, 0.334, 14.437], [3.794, 5.476, 11.144], [10.233, 7.385, 9.687], [3.237, 8.404, 8.417], [4.975, 0.746, 11.648], [8.632, 2.955, 14.778], [7.545, 4.197, 18.831], [0.108, 8.142, 12.466], [7.57, 10.186, 7.716], [8.994, 4.494, 12.562], [2.565, 8.672, 6.943], [9.15, 6.478, 10.467], [9.697, 3.078, 6.874], [8.155, 3.248, 13.268], [7.053, 6.491, 12.883], [6.4, 5.35, 13.929], [2.15, 1.126, 6.343], [9.974, 0.565, 7.78], [9.91, 5.659, 6.75], [6.497, 2.114, 7.103], [3.228, 4.244, 10.311], [7.138, 0.727, 6.533], [8.765, 1.668, 10.919], [8.919, 4.444, 7.222], [8.658, 4.427, 8.84], [4.135, 9.626, 9.046], [7.356, 4.106, 9.722], [5.235, 9.086, 10.089], [3.28, 7.558, 16.207], [6.092, 4.233, 8.718], [9.982, 9.573, 12.883], [2.488, 2.455, 7.239], [8.942, 10.105, 8.598], [6.124, 3.7, 7.175], [1.508, 7.546, 6.46], [8.492, 1.073, 5.688], [7.187, 5.122, 10.924], [8.791, 0.275, 10.085], [2.255, 1.453, 11.91], [3.309, 4.565, 8.704], [6.03, 0.002, 5.587], [0.724, 1.404, 5.61], [3.972, 2.786, 10.44], [3.667, 2.706, 22.722], [5.417, 3.823, 23.004], [0.17, 5.233, 22.522], [5.41, 5.194, 24.472], [9.206, 2.798, 17.194], [7.186, 0.176, 20.318], [8.738, 7.869, 19.078], [7.17, 1.24, 24.113], [7.167, 10.483, 22.531], [7.422, 1.527, 18.716], [1.916, 10.444, 24.485], [7.329, 5.344, 20.475], [7.164, 7.957, 22.714], [5.485, 9.339, 20.795], [9.945, 4.947, 15.877], [7.228, 5.69, 15.263], [8.011, 4.646, 16.745], [3.885, 0.259, 20.388], [0.206, 5.555, 20.385], [1.889, 3.084, 18.7], [3.655, 5.234, 22.522], [0.094, 3.052, 15.528], [8.92, 3.822, 23.006], [8.914, 5.196, 24.473], [0.157, 1.016, 15.691], [5.431, 4.369, 20.73], [8.922, 10.444, 24.483], [5.417, 10.444, 24.486], [5.414, 9.074, 23.013], [3.536, 5.352, 20.436], [3.664, 10.482, 22.529], [8.829, 9.238, 20.858], [0.169, 2.707, 22.724], [3.66, 6.485, 24.107], [1.917, 3.824, 23.01], [10.442, 0.032, 20.342], [0.169, 10.484, 22.525], [0.163, 7.958, 22.717], [5.421, 2.387, 24.533], [1.909, 7.637, 24.537], [8.905, 1.306, 20.724], [8.971, 6.575, 20.653], [0.158, 4.243, 18.875], [3.668, 1.237, 24.113], [8.982, 4.045, 20.913], [9.938, 9.619, 18.585], [5.565, 1.383, 20.551], [1.92, 2.386, 24.54], [5.415, 7.634, 24.535], [4.812, 5.462, 14.239], [3.893, 9.616, 18.758], [7.162, 6.487, 24.102], [1.931, 3.271, 16.651], [7.16, 5.233, 22.518], [5.387, 8.234, 18.783], [8.915, 9.075, 23.009], [0.169, 1.235, 24.113], [1.88, 6.565, 20.711], [0.19, 7.081, 18.828], [9.112, 2.767, 19.257], [7.171, 2.708, 22.719], [8.91, 7.636, 24.534], [6.764, 6.966, 19.54], [4.068, 7.116, 19.772], [1.913, 9.075, 23.01], [3.662, 7.957, 22.723], [1.955, 3.983, 20.765], [4.558, 7.237, 17.16], [1.914, 5.195, 24.484], [8.918, 2.387, 24.54], [1.881, 9.748, 20.7], [0.163, 6.488, 24.107], [0.472, 1.663, 19.235], [7.182, 9.345, 18.617], [5.56, 2.917, 18.877], [3.395, 1.824, 19.199], [8.277, 1.816, 12.48], [10.491, 7.099, 16.208], [2.599, 6.19, 15.627], [9.115, 8.876, 15.603], [3.861, 8.328, 14.912], [3.545, 4.454, 18.563], [7.925, 8.665, 13.693], [1.399, 7.958, 13.439], [5.893, 3.786, 16.841], [3.408, 6.778, 12.881], [3.942, 4.544, 16.255], [2.111, 8.156, 19.156], [1.397, 0.112, 14.054], [8.655, 0.29, 16.731], [8.477, 6.5, 17.545], [6.21, 9.675, 14.799]]}, "structure_after_r2SCAN": {"cell_angstrom": [10.5, 10.5, 30.0], "elements": "O Si O O O Si Si Si Si O O Si O O O O Si O O O O O O Si O Si O O O O O Si O O O O Si O O Si O O Si O Si Si O O O Si Si Si Si O Si Si O Si O O O Si Si O O O O O O O O O O Hf O O O Hf Hf Hf O O O Hf O O O O Hf Hf Hf Hf O Hf Hf O O O O O Hf Hf O O O Hf Hf Hf O O O O O O O Hf O O O O O O O Hf O O Hf Hf Hf O O Hf O O O O Hf O O O O O O Hf O O Eu O O La O O O O Eu O O La Eu Eu La La O O", "tags": "10011101111111000001100011010111011110101011100001010001110100000111000122221112212121111111212211222121222122221112111221121212211122112211221211111111111111111111", "positions_angstrom": [[4.831, 8.97, 12.713], [4.524, 10.298, 6.123], [1.972, 4.996, 6.669], [3.207, 0.174, 9.886], [0.911, 2.788, 13.494], [3.666, 1.312, 10.944], [3.104, 3.962, 7.239], [1.153, 2.673, 11.872], [5.69, 9.761, 11.51], [0.702, 8.002, 10.868], [10.386, 2.151, 11.011], [4.867, 9.627, 14.306], [1.8, 3.91, 11.042], [7.694, 2.558, 10.183], [4.598, 0.019, 7.761], [3.506, 0.895, 5.46], [0.924, 6.164, 7.134], [7.426, 4.479, 6.516], [9.435, 8.549, 8.833], [6.766, 3.81, 13.392], [7.204, 9.606, 11.86], [1.912, 10.171, 7.064], [0.801, 6.593, 8.703], [9.848, 1.529, 6.467], [2.212, 8.326, 16.762], [8.478, 5.849, 11.81], [3.828, 8.836, 5.899], [9.584, 6.972, 12.807], [4.62, 3.964, 6.572], [3.782, 0.281, 14.439], [3.869, 5.433, 11.138], [10.252, 7.399, 9.668], [3.237, 8.404, 8.417], [5.03, 0.757, 11.617], [8.779, 2.988, 14.793], [7.847, 4.05, 18.739], [0.241, 8.083, 12.429], [7.57, 10.186, 7.716], [9.106, 4.454, 12.513], [2.565, 8.672, 6.943], [9.167, 6.499, 10.446], [9.697, 3.078, 6.874], [8.286, 3.23, 13.274], [7.19, 6.48, 12.852], [6.576, 5.34, 13.918], [2.15, 1.126, 6.343], [9.974, 0.565, 7.78], [9.91, 5.659, 6.75], [6.497, 2.114, 7.103], [3.267, 4.227, 10.294], [7.138, 0.727, 6.533], [8.821, 1.652, 10.923], [8.919, 4.444, 7.222], [8.658, 4.427, 8.84], [4.135, 9.626, 9.046], [7.363, 4.082, 9.724], [5.264, 9.1, 10.07], [3.445, 7.503, 16.123], [6.092, 4.233, 8.718], [10.106, 9.514, 12.84], [2.488, 2.455, 7.239], [8.942, 10.105, 8.598], [6.124, 3.7, 7.175], [1.508, 7.546, 6.46], [8.492, 1.073, 5.688], [7.24, 5.094, 10.932], [8.836, 0.273, 10.081], [2.328, 1.457, 11.913], [3.309, 4.565, 8.704], [6.03, 0.002, 5.587], [0.724, 1.404, 5.61], [4.015, 2.776, 10.399], [3.977, 2.54, 22.61], [5.728, 3.657, 22.891], [0.481, 5.067, 22.409], [5.721, 5.028, 24.36], [9.448, 2.675, 17.125], [7.49, 0.004, 20.233], [9.031, 7.693, 18.991], [7.48, 1.074, 24.001], [7.478, 10.317, 22.419], [7.718, 1.352, 18.633], [2.226, 10.278, 24.373], [7.621, 5.185, 20.374], [7.475, 7.791, 22.602], [5.792, 9.159, 20.705], [10.199, 4.847, 15.839], [7.46, 5.664, 15.22], [8.244, 4.524, 16.642], [4.179, 0.106, 20.302], [0.489, 5.398, 20.286], [2.155, 2.925, 18.643], [3.966, 5.068, 22.41], [0.301, 2.963, 15.5], [9.231, 3.656, 22.894], [9.224, 5.03, 24.361], [0.304, 0.938, 15.591], [5.73, 4.208, 20.642], [9.233, 10.278, 24.371], [5.728, 10.278, 24.374], [5.725, 8.908, 22.901], [3.828, 5.192, 20.353], [3.974, 10.316, 22.417], [9.136, 9.08, 20.774], [0.48, 2.541, 22.612], [3.971, 6.319, 23.995], [2.228, 3.658, 22.898], [10.737, -0.12, 20.236], [0.479, 10.318, 22.413], [0.474, 7.792, 22.605], [5.731, 2.221, 24.421], [2.22, 7.471, 24.424], [9.2, 1.142, 20.614], [9.257, 6.402, 20.557], [0.443, 4.068, 18.81], [3.979, 1.071, 24.001], [9.269, 3.881, 20.822], [10.234, 9.446, 18.521], [5.868, 1.193, 20.477], [2.23, 2.22, 24.428], [5.726, 7.468, 24.423], [4.998, 5.484, 14.222], [4.236, 9.501, 18.666], [7.473, 6.321, 23.99], [2.135, 3.142, 16.606], [7.47, 5.067, 22.405], [5.677, 8.076, 18.756], [9.226, 8.909, 22.897], [0.48, 1.07, 24.001], [2.177, 6.377, 20.603], [0.459, 6.888, 18.741], [9.396, 2.617, 19.169], [7.482, 2.542, 22.607], [9.221, 7.471, 24.422], [7.064, 6.808, 19.457], [4.408, 6.958, 19.777], [2.224, 8.909, 22.898], [3.973, 7.792, 22.611], [2.248, 3.812, 20.692], [4.613, 7.102, 17.189], [2.224, 5.029, 24.372], [9.229, 2.221, 24.428], [2.187, 9.601, 20.613], [0.474, 6.323, 23.995], [0.75, 1.502, 19.134], [7.465, 9.187, 18.547], [5.822, 2.743, 18.761], [3.644, 1.67, 19.176], [8.379, 1.792, 12.502], [10.692, 7.012, 16.051], [2.752, 6.154, 15.515], [9.289, 8.787, 15.547], [4.154, 8.258, 14.894], [3.798, 4.298, 18.499], [8.031, 8.629, 13.631], [1.556, 7.931, 13.387], [6.178, 3.722, 16.741], [3.598, 6.773, 12.84], [4.141, 4.47, 16.184], [2.407, 8.001, 19.02], [1.535, 0.03, 13.98], [8.835, 0.169, 16.672], [8.732, 6.379, 17.464], [6.383, 9.741, 14.812]]}, "run_times": ["melt and quench of 2 cells with the learned potential PET-MAD, 64 runs (164 atoms): 2,066 to 4,894 s each on 4 vCPUs (AMD EPYC, Intel Xeon).", "r²SCAN relaxation in VASP, 127 runs (164 atoms): 2,316 to 6,812 s each on 16 vCPUs (AMD EPYC, Intel Xeon).", "HSE06 single point in VASP, 4 runs (164 atoms): 1,960 to 2,099 s each on 16 vCPUs (AMD EPYC)."]}